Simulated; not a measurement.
{"formula": "Hf3N4", "space_group": "I-43d", "property": "the elastic constants, and the bulk, shear and Young's moduli, in a hybrid", "method": {"name": "small strains in a hybrid, starting from the crystal as relaxed in r²SCANh", "program": "dft", "run_in": "r²SCANh", "as_run": ["The DFT code strained the relaxed crystal in r²SCANh. Its stresses are corrected for a coarse k-mesh by runs of r²SCAN."], "in_general": "The crystal is strained slightly along each independent direction, in the hybrid that relaxed it and its own magnetic order. Each cell's atoms are relaxed on a coarse k-mesh, and r²SCAN's change of stress on a fine one corrects for that, except in a magnetic or correlated insulator, or where a strain nearly closes r²SCAN's gap. The moduli are Hill's means at 0 K. The DFT code relaxes the crystal and each strained cell's atoms, and gives the stresses. Our own scripts combine them and fit the constants."}, "notes": ["The DFT code strained the relaxed crystal in r²SCANh. Its stresses are corrected for a coarse k-mesh by runs of r²SCAN."], "structure": {"cell": {"a": 6.7}, "sites": [["Hf", "12a", 0.375, 0, 0.25], ["N", "16c", 0.0648, 0.0648, 0.0648]], "relaxed_in": "r²SCANh", "starting_structure": "a measured one from the Crystallography Open Database"}, "values": {"bulk_modulus_in_GPa": 221, "shear_modulus_in_GPa": 121, "Young's_modulus_in_GPa": 307}, "notes_on_the_results": {"notes": ["Elastic constants in GPa (atoms relaxed under strains of about 1%): C₁₁ = 413, C₁₂ = 125, C₄₄ = 108.", "A polycrystal, by Hill's mean: bulk modulus 221 GPa, shear modulus 121 GPa, Young's modulus 307 GPa, Poisson's ratio 0.27.", "Held at the hybrid's lattice and not its own, and with its atoms relaxed, r²SCAN gives a bulk modulus of 223 GPa and a shear modulus of 121 GPa."]}, "run_times": {"this_calculation": ["r²SCAN relaxation in a fixed cell for the elastic constants (14 atoms, 5×5×5 k-mesh, 3 steps): 9 s on 4 vCPUs (AMD EPYC).", "r²SCAN relaxation in a fixed cell for the elastic constants, 2 runs (14 atoms, 5×5×5 k-mesh, 5 steps): 15 to 28 s each on 16 vCPUs.", "r²SCANh relaxation in a fixed cell for the elastic constants, 2 runs (14 atoms, 32 k-points, 2 steps): 16 to 24 s each on 16 vCPUs (AMD EPYC).", "r²SCAN single point for the elastic constants, 4 runs (14 atoms): from 6 s (32 k-points) to 12 s (5×5×5 k-mesh) on 4 vCPUs (Intel Xeon), summing to 35 s.", "Together these used 25 vCPU-minutes."]}}